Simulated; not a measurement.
{"formula": "FeCoGa2", "space_group": "P4/mmm", "property": "phonon-limited electrical resistivity", "method": {"name": "An attempt at harmonic phonons and their coupling to the electrons by linear response in r²SCAN, without spin–orbit coupling, and then at the Boltzmann equation, whose result our own script scales to the converged plasma energy", "program": "dft", "known_error": "In our tests it gave 0.35 to 1.6 times the measured resistivities of 37 compounds, and typically 0.85 times."}, "notes": ["By Drude's formula, the resistivity is scaled from the plasma energy on the Fermi surface's mesh to the converged one. The mean free path isn't scaled, and its change with the mesh isn't given. With an eighth of the points on the mesh for the Fermi surface, the resistivity comes out within 1%, and the wire's differs by under 1%. The full mesh's density of states is within 3% of the converged one. The phonons' own mesh wasn't refined. At q = (0.5, 0, 0), q = (0.5, 0, 0.5), q = (0.5, 0.5, 0) and q = (0.5, 0.5, 0.5) in the reciprocal axes of the cell that is given, where a distortion would double the primitive cell, the phonons are merely interpolated, so an instability there could be missed.", "The remaining notes are on the crystal's structure and ground state.", "r²SCAN puts the magnetic metals Cr, Fe and Co too low in energy beside many of their compounds, so one that has been made can seem unstable, most of all where that element is among its competing phases.", "r²SCAN can give a metal moments that are too large, or that the real one lacks, and can choose the wrong order."], "caution": "Some of these results are doubtful; see the notes after them.", "structure": {"cell": {"a": 4.188, "c": 2.751}, "sites": [["Fe", "1a", 0, 0, 0], ["Co", "1c", 0.5, 0.5, 0], ["Ga", "2e", 0, 0.5, 0.5]], "relaxed_in": "r²SCAN", "starting_structure": "a calculated one from the Open Quantum Materials Database"}, "values": {"resistivity_300K_microohm_cm": null}, "ground_state": {"method": "r²SCAN", "program": "dft", "energy_above_hull_meV_per_atom": 128, "magnetic_order": "antiferromagnetic"}, "notes_on_the_results": {"notes": ["No value is given. The ground state has moments, which a run in PBEsol didn't keep, and this calculation is of the crystal without them.", "The run's numbers follow all the same. They may be far off.", "The DFT code relaxed the crystal again in r²SCAN, where its volume is 4.3% smaller and its cell's proportions change by 8%. Linear response gave its harmonic phonons and their coupling to the electrons, on a mesh that stands for a supercell 11 Å wide. The electrons' smearing of 0.4 eV, with which the phonons were calculated, can hide a weak charge-density wave. For the sums over the Fermi surface, the phonons and their coupling were interpolated onto a much denser mesh.", "By the Boltzmann equation, phonons give a perfect crystal 5.40 μΩ cm at 300 K, as the inverse of its mean conductivity. It is 5.18 in the plane of a and b, and 5.89 along c.", "Carriers, in r²SCAN: a plasma energy of 4.80 eV, 0.43 states per eV per atom at the Fermi level, and a root mean square speed of 0.49 × 10⁶ m/s. The plasma energy is a root mean square over directions. It is 4.83 in the plane of a and b, and 4.74 along c.", "Scattering: λ = 0.10, and λ_tr = 0.11 with each collision counted by how much it turns the current. Half of λ_tr comes from phonons under 22.1 meV. The lifetime, by Drude's formula, is 39.3 fs.", "In μΩ cm, the resistivity is 1207 λ_tr over the square of the plasma energy in eV, times 0.93 for how fully 300 K excites the phonons, and times 0.99 for the rest: the current favours the states that scatter least, and the bands change within kT of the Fermi level. With only the temperature and the phonons' excitation changed, as in Ziman's formula, it rises by 0.379% per K at 300 K, and falls to 0.64 μΩ cm at 77 K, where that formula errs high. Half of the resistivity at 77 K comes from phonons under 18.7 meV.", "The mean free path, weighted by the current, is 20.4 nm. A square wire 8 nm wide along c, the best of three directions at right angles, would have 17.7 μΩ cm, if its walls scatter every electron diffusely. Wires in other directions may differ: in our two tests on cubic metals, they gave up to 7% more in NiAl, and about twice as much in ReO₃.", "The remaining notes are on the crystal's structure and ground state.", "Another structure of this formula, one from the Materials Project in space group P4/mmm too but with its atoms arranged differently, lies 35 meV per atom below the crystal."]}, "run_times": {"this_property": ["r²SCAN single point (4 atoms, 180 k-points): 3 s on 4 vCPUs (Intel Xeon).", "r²SCAN relaxation (4 atoms, 784 k-points, 6 steps): 9 s on 4 vCPUs (Intel Xeon).", "r²SCAN relaxation (4 atoms, 4,536 k-points, 4 steps): 8 s on 16 vCPUs (Intel Xeon).", "r²SCAN DFPT electron–phonon coupling with its ground state, Boltzmann resistivity and Eliashberg equations (4 atoms, 972 k-points, 36-point q-mesh, 18,432-point fine k- and q-mesh): 3.7 min on 60 vCPUs (Intel Xeon).", "Together these used 3.8 vCPU-hours."]}}